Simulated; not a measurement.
{"formula": "Ag3BiS3", "space_group": "R3c", "property": "surface energy and band edges", "of": {"face": "(1 1 -2 0)", "termination": "Ag, with AgS2 at 0.54 Å beneath it as cut"}, "method": {"name": "r²SCAN on a slab, with HSE06 for the band edges that are marked so", "program": "dft", "known_error": "In our tests on ten faces, ionisation energies were on average 0.4 eV off in HSE06 and 0.8 in r²SCAN, and up to 1.1 and 1.7 too low (MgO), and seven faces' affinities 0.3 and 0.4 eV off on average, and up to 0.9 and 1.2; the surface energy is untested."}, "notes": ["The cut breaks 10.6 Ag–S (2.46 to 2.74 Å) bonds per nm², for the two new faces together.", "The slab is bare and stoichiometric. A learned potential (PET-OMat) chose its cut and starting positions, from which r²SCAN relaxed it, with its middle held. A reconstruction may have been missed.", "The remaining notes are on the crystal's structure and ground state.", "r²SCAN puts Cu's and Ag's filled d levels too high, so such a compound's gap is typically 0.6 to 1.1 eV too narrow, and can close.", "With spin–orbit coupling a gap in r²SCAN is usually too narrow, so it needn't be nearer the real one than the gap without."], "caution": "Some of these results are doubtful; see the notes after them.", "structure": {"cell": {"a": 11.275, "c": 8.705}, "sites": [["Ag", "18b", 0.0344, 0.3006, 0], ["Bi", "6a", 0, 0, 0.3194], ["S", "18b", 0.2132, 0.4414, 0.3288]], "relaxed_in": "r²SCAN", "starting_structure": "a guess, made by putting other elements into another crystal's structure, and relaxing or resizing it with learned potentials", "slab": {"atoms": 42, "thickness_A": 16.9, "surface_cell": {"a": 7.13, "b": 8.72, "gamma": 114.3}}}, "values": {"surface_energy_J_per_m2": 0.36, "ionisation_energy_eV": 5.08, "electron_affinity_eV": 3.96, "ionisation_energy_hse06_eV": 5.4, "electron_affinity_hse06_eV": 3.8, "gap_at_face_eV": 1.12, "tensile_surface_stress_averaged_over_directions_N_per_m": -0.6, "outer_atoms_move_out_from_slab_middle_A": {"Ag": -0.75}}, "ground_state": {"method": "r²SCAN", "program": "dft", "energy_above_hull_meV_per_atom": 16, "magnetic_order": "none"}, "notes_on_the_results": {"notes": ["Relaxing forms new Ag–S bonds of 2.55 Å in place of severed ones.", "It moves Ag atoms by up to 1.1 Å, so the values are of a face that has rearranged, and may no longer end as it was cut.", "The values leave out spin–orbit coupling, which takes the crystal's gap from 1.12 to 0.79 eV, and can move both band edges.", "The remaining notes are on the crystal's structure and ground state.", "Another structure of this formula, one built by analogy with a form of Ag₃SbS₃, in space group P2_1/c, lies 11 meV per atom below the crystal."]}, "run_times": {"this_property": ["The learned potential PET-OMat, first guess at the structure, which DFT may not use (14 atoms): 13 s on 4 vCPUs (AMD EPYC).", "The learned potential PET-OMat, screening and relaxations of candidate slabs, 5 runs (at most 128 atoms): from 84 s (1 face) to 7.4 min (12 faces) on 16 vCPUs (AMD EPYC), summing to 17 min.", "r²SCAN single point, 24 runs: from 27 s (42 atoms, 9 k-points, cell with vacuum) to 16 min (140 atoms, 28 k-points, cell with vacuum) on 16 vCPUs (Intel Xeon), summing to 84 min.", "r²SCAN single point, 9 runs: from 14 s (14 atoms, 54 k-points) to 60 s (14 atoms, 120 k-points) on 4 vCPUs (Intel Xeon), summing to 4.6 min.", "r²SCAN relaxation in a fixed cell, 5 runs (cell with vacuum): from 30 s (28 atoms, 6 k-points, 8 steps) to 4.8 min (56 atoms, 6 k-points, 12 steps) on 16 vCPUs (Intel Xeon), summing to 9.6 min.", "r²SCAN single point with band energies (42 atoms, 9 k-points, bands at 20 k-points, cell with vacuum): 63 s on 16 vCPUs (Intel Xeon).", "r²SCAN single point with band energies, 2 runs (14 atoms, bands at 1 k-point): 11 s (3×3×3 k-mesh) and 17 s (54 k-points) on 4 vCPUs (Intel Xeon).", "HSE06 single point with band energies (14 atoms, 54 k-points, bands at 3 k-points): 90 s on 16 vCPUs (Intel Xeon).", "HSE06 single point (28 atoms, 4 k-points, cell with vacuum): 65 s on 16 vCPUs (Intel Xeon).", "Together these used 31 vCPU-hours.", "These runs were for 8 cuts of its faces together."]}}